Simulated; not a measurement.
{"formula": "Sc2NiSi2", "space_group": "C2/m", "property": "surface energy and work function", "of": {"face": "(2 0 -1)", "termination": "Sc, with ScSi at 0.24 Å beneath it as cut"}, "method": {"name": "r²SCAN on a slab", "program": "dft", "known_error": "In our r²SCAN tests on four faces of Fe and Ni, work functions were 0.25 to 1.0 eV too low, and Fe's mean surface energy matched measurement; other magnets' are untested."}, "notes": ["The slab was started in the crystal's magnetic order, and no other was tried at the face.", "The surface stress is rough: in our test on one face of a metal, it went from 0.8 to 1.9 N/m with the mesh and the thickness.", "The cut breaks 21.1 Sc–Sc (3.29 to 3.43 Å), 18.1 Sc–Si (2.85 to 2.90 Å), 6.0 Sc–Ni (2.86 Å) and 3.0 Si–Si (2.48 Å) bonds per nm², for the two new faces together.", "The slab is bare and stoichiometric. A learned potential (PET-OMat) chose its cut and starting positions, from which r²SCAN relaxed it. A reconstruction may have been missed, and no other thickness was tried.", "The remaining notes are on the crystal's structure and ground state.", "r²SCAN can give a metal moments that are too large, or that the real one lacks, and can choose the wrong order."], "structure": {"cell": {"a": 9.726, "b": 3.98, "c": 9.439, "beta": 118.14}, "sites": [["Sc", "4i", 0.0023, 0, 0.3266], ["Sc", "4i", 0.1856, 0, 0.1025], ["Ni", "4i", 0.2749, 0, 0.64], ["Si", "4i", 0.3555, 0, 0.4351], ["Si", "4i", 0.4873, 0, 0.122]], "relaxed_in": "r²SCAN", "starting_structure": "a calculated one from the Alexandria database", "slab": {"atoms": 30, "thickness_A": 14.6, "surface_cell": {"a": 3.98, "b": 8.57, "gamma": 76.6}}}, "values": {"surface_energy_J_per_m2": 1.28, "work_function_eV": 3.18, "tensile_surface_stress_averaged_over_directions_N_per_m": 0.6, "outer_atoms_move_out_from_slab_middle_A": {"Sc": -0.16}}, "ground_state": {"method": "r²SCAN", "program": "dft", "energy_above_hull_meV_per_atom": 3, "magnetic_order": "ferromagnetic"}, "run_times": {"this_property": ["The learned potential PET-OMat, first guess at the structure, which DFT may not use (10 atoms): 8 s on 4 vCPUs (AMD EPYC).", "The learned potential PET-OMat, screening and relaxations of candidate slabs, 3 runs (at most 96 atoms): from 27 s (1 face) to 2.3 min (15 faces) on 16 vCPUs, summing to 3.5 min.", "r²SCAN relaxation in a fixed cell, 3 runs (spin-polarised, cell with vacuum, 5 steps): from 34 s (20 atoms, 100 k-points) to 4.0 min (60 atoms, 16 k-points) on 16 vCPUs, summing to 5.6 min.", "r²SCAN single point, 6 runs (spin-polarised): from 34 s (20 atoms, 196 k-points, cell with vacuum) to 1.8 min (10 atoms, 1,372 k-points) on 16 vCPUs, summing to 7.3 min.", "Together these used 4.4 vCPU-hours.", "These runs were for 3 cuts of its faces together."]}}